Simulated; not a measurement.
{"formula": "K2Np(PO4)2", "space_group": "P-3", "property": "magnetic ground state among collinear orders", "method": {"name": "r²SCAN", "program": "dft", "known_error": "On compounds of Ce, Yb and the actinides in our tests, it told rightly whether a magnet has a net moment or is an antiferromagnet in 29 of 41, and gave moments to 30 of 43 that have no magnetic order."}, "notes": ["The moments are spins alone, and a site's is that within a sphere whose radius is about 0.4 of its atom's shortest bond.", "The values with spin–orbit coupling rest on a further run, with no atom moved and the spins started along c. All the others leave it out. A small change in an actinide's spin doesn't show that the coupling matters little.", "A partly filled 5f shell has several states in r²SCAN, and a calculation can end in one that is up to 0.1 eV per atom above the lowest, with another gap and another ranking of the magnetic orders.", "The moments on neptunium are the spins alone, without the orbital moment, which opposes the spin and is usually as large or larger. The real moments on neptunium, and their order, may be quite different, or they may vanish.", "r²SCAN puts the filled 5f levels of neptunium too high and the empty ones too low, so the real gap may be much wider than r²SCAN's, as it was by 1.5 to 2 eV in our tests of three dioxides.", "With spin–orbit coupling a gap in r²SCAN is usually too narrow, so it needn't be nearer the real one than the gap without."], "caution": "Some of these results are doubtful; see the notes after them.", "structure": {"cell": {"a": 5.198, "c": 9.375}, "sites": [["K", "2d", "1/3", "2/3", 0.3562], ["Np", "1a", 0, 0, 0], ["P", "2d", "1/3", "2/3", 0.7973], ["O", "2d", "1/3", "2/3", 0.6361], ["O", "6g", 0.0689, 0.374, 0.8554]], "relaxed_in": "r²SCAN", "starting_structure": "a guess, made by putting other elements into another crystal's structure, and relaxing or resizing it with learned potentials"}, "values": {"magnetic_order": "antiferromagnetic", "kind_of_order_is_decided_in_this_method": false, "net_moment_μB_per_formula_unit": 0.0, "site_moments_μB": {"Np": [2.63, -2.63]}, "with_spin_orbit": {"sizes_of_spin_moments_μB": {"Np": 2.5}}, "without_it_on_the_same_k_points": {"sizes_of_spin_moments_μB": {"Np": 2.63}}, "list_of_orders_from_another_structure_or_filling": [{"order": "the ground state's order (spins opposed in 2/3 of the Np–Np pairs at 5.18 Å and none at 9.41 Å)", "energy_meV_per_magnetic_atom": -637}, {"order": "spins opposed in 2/3 of the Np–Np pairs at 5.18 Å and all at 9.41 Å", "energy_meV_per_magnetic_atom": -637}, {"order": "parallel spins", "energy_meV_per_magnetic_atom": 0}, {"order": "spins opposed in none of the Np–Np pairs at 5.18 Å and all at 9.41 Å", "energy_meV_per_magnetic_atom": 0.1}]}, "ground_state": {"method": "r²SCAN", "program": "dft", "energy_above_hull_meV_per_atom": 0}, "notes_on_the_results": {"notes": ["By their coarse meshes of k-points, the list's energies can be several meV off.", "The magnetic order is undecided, since the states that were compared may fill their orbitals differently. The values are for the one that ends lowest. Spins are opposed in 2/3 of the Np–Np pairs at 5.20 Å. The spins form alternating (100) layers, 4.5 Å apart.", "This is the lowest state found from seven collinear starts. The list's distances and energies, per Np, are from rougher runs with fewer k-points, on the structure to which parallel spins first relaxed. With the full k-points, this state lies 33 meV per Np below parallel spins. The list leaves out the state without moments, which lies at +1821. In the list, the states at 0 and +0.1 are metals.", "The starting structure's symmetry leaves electrons in a partly filled degenerate level, which this order's lower symmetry splits. Parallel spins weren't found with it split alike, so the difference between the two isn't a coupling of spins alone.", "Spin–orbit coupling, which the search of orders leaves out, splits an f shell's levels by itself, so the real crystal may gain nothing by distorting.", "The list is from before parallel spins gained 607 meV per Np, so its differences hold much of that gain, and aren't couplings of the spins."]}}